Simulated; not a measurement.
{"formula": "AgMgGaSe3", "space_group": "Cm", "property": "lattice thermal conductivity", "of": {"temperature_K": 300}, "method": {"name": "the phonons' Boltzmann equation with three-phonon, four-phonon and isotope scattering, and wave-like tunnelling between branches, on forces from r²SCAN+rVV10", "program": "The DFT code, phono3py 4.13 and FourPhonon 1.3, with our own scripts for the force constants", "known_error": "In our test of r²SCAN near 300 K on 44 crystals that are bonded in three dimensions, it lay typically 13% above single crystals' measured values and 50% above polycrystals', and one in ten was off by a factor of 2."}, "notes": ["The crystal is taken as perfectly ordered, and any mixing of its elements on one kind of site, as in a solid solution, would usually lower the conductivity, and greatly if their masses differ widely.", "The conductivity is a mean over directions, for the perfect lattice as it is at 0 K, whether or not that survives to this temperature.", "The force constants were fitted to the forces in 244 randomly displaced supercells, with Born charges found by perturbation theory with r²SCAN.", "The strongest bonds set the cubic forces' share, which says little of a loosely held atom.", "The carriers' medians are weighted by the heat that each mode carries, and that of the free path needn't be the product of the other two. These medians follow whichever modes still carry the heat, so more scattering can raise them.", "Branches are counted from the lowest at each wavevector.", "The phonons' mesh has 1,870 wavevectors, and a listed mode's share of the heat is that of all its equivalent wavevectors together. The modes nearest Γ also stand for the longer waves that the mesh misses, so their shares, and those of the lowest frequencies, depend on the mesh. The four-phonon rates are sampled at random, so the lifetime and share of a mode that is scattered mostly that way can be far off.", "Tunnelling between branches is in the conductivity, and is left out of the shares of the heat and of the medians.", "The grains' walls are taken to scatter every phonon. The values by axis within one grain have the bulk crystal's tunnelling.", "An element's sites are numbered in the order in which the structure lists them.", "Wavevectors q are in the reciprocal axes of the conventional cell.", "The remaining notes are on the crystal's structure and ground state.", "r²SCAN+rVV10 puts Cu's and Ag's filled d levels too high, so such a compound's gap is typically 0.6 to 1.1 eV too narrow, and can close."], "structure": {"cell": {"a": 13.7, "b": 4.051, "c": 6.013, "beta": 115.65}, "sites": [["Ag", "2a", 0, 0, 0], ["Mg", "2a", 0.3271, 0, 0.3167], ["Ga", "2a", 0.6588, 0, 0.6695], ["Se", "2a", 0.1665, 0, 0.4377], ["Se", "2a", 0.4977, 0, 0.7179], ["Se", "2a", 0.8182, 0, 0.0538]], "relaxed_in": "r²SCAN+rVV10", "starting_structure": "a calculated one, made by putting other elements into a structure from the Materials Project or the Crystallography Open Database and relaxing it with the learned potential PET-OMat"}, "values": {"conductivity_W_per_m_K": 1.5, "conductivity_by_axis_W_per_m_K": {"a": 1.2, "b": 2.0, "c": 1.3}, "principal_conductivities_W_per_m_K": [1.2, 1.3, 2.0], "isotopically_pure_conductivity_W_per_m_K": 1.6, "conductivity_in_100_nm_grains_W_per_m_K": 1.1, "conductivity_by_axis_within_one_100_nm_grain_W_per_m_K": {"a": 0.73, "b": 1.7, "c": 0.76}, "frequency_below_which_heat_is_carried_in_100_nm_grains_cm-1": {"50%": 51, "90%": 130}, "percent_of_heat_by_the_lowest_three_branches_in_100_nm_grains": 44, "lattice_thermal_diffusivity_mm2_per_s": 0.99, "isochoric_heat_capacity_MJ_per_m3_K": 1.55, "heat_carriers": {"median_free_path_nm": 15, "median_speed_km_per_s": 1.7, "median_lifetime_ps": 8.7, "percent_of_heat_capacity_that_carries_half_the_heat": 1.1}, "frequency_below_which_heat_is_carried_cm-1": {"50%": 29, "90%": 100}, "percent_of_heat_by_frequency_cm-1": {"0 to 20": 33, "20 to 40": 25, "40 to 60": 12, "60 to 80": 11, "80 to 100": 9, "100 to 120": 2, "120 to 140": 1, "140 to 160": 1, "160 to 180": 0, "180 to 200": 1, "over 200": 4}, "percent_of_heat_by_branch": {"1": 14, "2": 34, "3": 11, "4": 13, "5": 5, "6": 8, "7 to 18": 14}, "modes_that_carry_the_most_heat": [{"branch": 2, "at": "q = (1/5, 0, 0)", "equivalent_wavevectors": 2, "frequency_cm-1": 12, "speed_km_per_s": 2.2, "lifetime_ps": 290, "percent_of_heat": 5.2}, {"branch": 2, "at": "q = (1/5, 0, −1/11)", "equivalent_wavevectors": 2, "frequency_cm-1": 11, "speed_km_per_s": 2.1, "lifetime_ps": 200, "percent_of_heat": 3.5}, {"branch": 2, "at": "q = (0, 1/17, 0)", "equivalent_wavevectors": 2, "frequency_cm-1": 10, "speed_km_per_s": 2.1, "lifetime_ps": 170, "percent_of_heat": 2.8}, {"branch": 2, "at": "q = (0, 0, 1/11)", "equivalent_wavevectors": 2, "frequency_cm-1": 11, "speed_km_per_s": 1.9, "lifetime_ps": 190, "percent_of_heat": 2.6}, {"branch": 3, "at": "q = (1/5, 0, 0)", "equivalent_wavevectors": 2, "frequency_cm-1": 22, "speed_km_per_s": 4.0, "lifetime_ps": 38, "percent_of_heat": 2.3}, {"branch": 2, "at": "q = (1/5, 1/17, −1/11)", "equivalent_wavevectors": 4, "frequency_cm-1": 16, "speed_km_per_s": 2.4, "lifetime_ps": 52, "percent_of_heat": 2.0}, {"branch": 3, "at": "q = (1/5, 0, −1/11)", "equivalent_wavevectors": 2, "frequency_cm-1": 23, "speed_km_per_s": 3.9, "lifetime_ps": 31, "percent_of_heat": 1.9}, {"branch": 1, "at": "q = (0, 0, 1/11)", "equivalent_wavevectors": 2, "frequency_cm-1": 10, "speed_km_per_s": 1.8, "lifetime_ps": 150, "percent_of_heat": 1.9}], "heat_capacity_weighted_anharmonic_linewidth_percent_of_frequency": 3.5, "cubic_forces_at_classical_thermal_displacements_percent_of_harmonic": 22, "four_phonon_percent_of_heat_carrying_phonons_scattering": 31, "tunnelling_percent_of_conductivity": 6}, "ground_state": {"method": "r²SCAN+rVV10", "program": "dft", "energy_above_hull_meV_per_atom": 37, "magnetic_order": "none"}, "notes_on_the_results": {"notes": ["The direction of the lowest principal value lies 29° from a.", "The conductivity would be 52% higher without four-phonon scattering, and 1% lower in the relaxation-time approximation.", "Our own correction for the longest sound waves, which phono3py's mesh samples poorly, gives 13% of the conductivity.", "Tunnelling isn't calculated again for the mean values without four-phonon scattering, with one isotope of each element and in grains, but is held at 0.10 W/(m K).", "By the fitted force constants, the lowest optical mode at Γ is 32 cm⁻¹, moving the atoms mostly along b, with 44% of its kinetic energy on Ag and 42% on Se (21% on Se3 and 13% on Se2); and the lowest mode of the waves that double the cell, at the zone-boundary point q = (1, 0, 0), is 16 cm⁻¹, moving the atoms mostly along b, with 49% of its kinetic energy on Ag and 42% on Se (24% on Se2). Under 40 cm⁻¹ the fit can be off by tens of cm⁻¹, and can hide a weak instability.", "A separate calculation of its harmonic spectrum, by frozen waves, found no imaginary mode at its own wavevectors."]}, "run_times": {"this_property": ["Drawing of randomly displaced supercells: 1 s on 4 vCPUs (AMD EPYC).", "r²SCAN+rVV10 single point, 86 runs: from 9 s (30 atoms, 12 k-points) to 27 s (30 atoms, 32 k-points) on 16 vCPUs (AMD EPYC), summing to 19 min.", "r²SCAN+rVV10 single point, 162 runs: from 13 s (18 atoms, 12 k-points) to 38 s (30 atoms, 8 k-points) on 4 vCPUs (AMD EPYC), summing to 64 min.", "r²SCAN DFPT permittivity and Born charges with their ground state (6 atoms, 144 k-points, further k-points of its own for the field's response): 74 s on 4 vCPUs (AMD EPYC).", "phono3py and FourPhonon, phonon Boltzmann transport with three-phonon scattering and randomly sampled four-phonon processes, after a fit of force constants to given forces (6 atoms, 1,870 three-phonon q-points): 5.8 min on 16 vCPUs (Intel Xeon).", "Together these used 11 vCPU-hours."]}}